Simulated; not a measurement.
{"formula": "Ag2O3", "space_group": "Fdd2", "property": "surface energy and band edges", "of": {"face": "(1 0 0)", "terminations": ["half a plane of O, with O at 0.18 Å and O at 0.36 Å beneath it as cut", "half a plane of O, with Ag at 1.05 Å beneath it as cut"]}, "method": {"name": "r²SCAN on a slab", "program": "dft"}, "notes": ["The cut leaves half of one plane on each side, and a face that ends in a whole plane can have very different values.", "The slab's two sides differ, so its energy and stress are their means, and any pair of numbers is in the order of the terminations.", "The slab is bare and stoichiometric. A learned potential (PET-OMat) chose its cut.", "The remaining notes are on the crystal's structure and ground state.", "In our tests on oxides and fluorides of Cu or Ag that is beyond divalent, the gap in r²SCAN was typically 45 to 65% narrower than HSE06's, which may itself be too wide."], "caution": "Some of these results are doubtful; see the notes after them.", "values": {"mean_surface_energy_J_per_m2": null, "ionisation_energy_eV": null, "electron_affinity_eV": null}, "structure": {"cell": {"a": 10.497, "b": 12.904, "c": 3.694}, "sites": [["Ag", "16b", 0.1175, 0.2035, 0], ["O", "8a", 0, 0, 0.0864], ["O", "16b", 0.0173, 0.3323, 0.1198]], "relaxed_in": "r²SCAN", "starting_structure": "a measured one from the Crystallography Open Database", "slab": {"atoms": 80, "thickness_A": 21.0, "surface_cell": {"a": 6.71, "b": 7.39, "gamma": 74.0}}}, "ground_state": {"method": "r²SCAN", "program": "dft", "energy_above_hull_meV_per_atom": 86, "magnetic_order": "none"}, "notes_on_the_results": {"notes": ["As cut, the slab has an electric field inside, from a polar cut or from charge that passes between its sides, and it wasn't relaxed. Another termination of this face needn't have one. Such a field tilts a slab's levels, and makes its energy depend on its thickness. So its figures are unreliable, and none is given as a value.", "The cut breaks 14.7 Ag–O (1.96 to 2.05 Å) bonds per nm², besides 6.3 Ag–O (2.73 Å) contacts, for the two new faces together."], "on_the_method": {"known_error": "None applies, since it gives no value."}}, "run_times": {"this_property": ["The learned potential PET-OMat, first guess at the structure, which DFT may not use (10 atoms): 11 s on 4 vCPUs (AMD EPYC).", "The learned potential PET-OMat, screening and relaxations of candidate slabs, 3 runs (at most 128 atoms): from 76 s (1 face) to 6.5 min (13 faces) on 16 vCPUs (AMD EPYC), summing to 10 min.", "r²SCAN single point, 19 runs: from 19 s (20 atoms, 140 k-points) to 32 min (80 atoms, 72 k-points, cell with vacuum) on 16 vCPUs, summing to 2.3 h.", "r²SCAN single point, 5 runs: from 41 s (10 atoms, 288 k-points) to 2.4 min (20 atoms, 48 k-points, cell with vacuum) on 4 vCPUs, summing to 6.7 min.", "r²SCAN single point (120 atoms, 45 k-points, cell with vacuum): 14 min on 32 vCPUs (AMD EPYC).", "r²SCAN relaxation in a fixed cell, 7 runs (cell with vacuum): from 62 s (20 atoms, 24 k-points, 5 steps) to 54 min (80 atoms, 30 k-points, 10 steps) on 16 vCPUs, summing to 98 min.", "r²SCAN single point with band energies, 3 runs (cell with vacuum): from 98 s (30 atoms, 48 k-points, bands at 46 k-points) to 34 min (80 atoms, 72 k-points, bands at 20 k-points) on 16 vCPUs (AMD EPYC), summing to 40 min.", "r²SCAN single point with band energies (10 atoms, 192 k-points, bands at 1 k-point): 17 s on 4 vCPUs (AMD EPYC).", "HSE06 single point with band energies (10 atoms, 192 k-points, bands at 5 k-points): 2.1 min on 16 vCPUs (AMD EPYC).", "HSE06 single point, 3 runs (cell with vacuum): from 1.8 min (20 atoms, 15 k-points) to 51 min (60 atoms, 9 k-points) on 16 vCPUs (AMD EPYC), summing to 59 min.", "Together these used 100 vCPU-hours.", "These runs were for 6 cuts of its faces together."]}}